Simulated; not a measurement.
{"formula": "YbCd6", "space_group": "I23", "property": "a calculation that gave no result", "of": "relaxed structure and ground state", "method": {"name": "vdW-DF2", "program": "VASP 6.6.1", "in_general": "The crystal is relaxed with density functional theory in VASP, a plane-wave PAW code, using vdW-DF2, a nonlocal van der Waals functional, with spin. DFT starts from a learned potential's guess (PET-MAD or PET-OMat) where that lies near the starting structure, and from the starting structure too where the guess goes far. A few collinear magnetic orders are tried wherever a moment survives, and the relaxation keeps the starting symmetry unless such an order lowers it. All this is at 0 K, for perfectly ordered crystals, without zero-point energy, spin–orbit coupling or a Hubbard U. VASP gives the energies, forces and stresses, and our own optimiser moves the atoms and the cell, with the stress corrected for the finite cutoff.", "caveats": ["In the real crystal, the Cd₄ tetrahedron at the centre of each cluster takes several orientations at random. Here they all have the same idealised one, with corners on the threefold axes."]}, "notes": ["Its times may leave out other runs that it had begun."], "structure": {"relaxed_in": null, "starting_structure": "one of 1971 from the Crystallography Open Database, in which we moved one misplaced Cd site", "before_relaxation": {"space_group": "I23", "cell": {"a": 15.638}, "sites": [["Yb", "24f", 0, 0.1879, 0.3014], ["Cd", "24f", 0, 0.2305, 0.0914], ["Cd", "8c", 0.43, 0.43, 0.43], ["Cd", "24f", 0.201, 0.114, 0.3434], ["Cd", "8c", 0.1645, 0.1645, 0.1645], ["Cd", "24f", 0, 0.4055, 0.3488], ["Cd", "12d", 0.4065, 0, 0], ["Cd", "8c", 0.8355, 0.8355, 0.8355], ["Cd", "24f", 0.799, 0.886, 0.6566], ["Cd", "12e", 0.1956, 0, 0.5]]}}, "notes_on_the_results": {"notes": ["It was stopped before it finished."]}, "run_times": {"this_calculation": ["The learned potential PET-MAD, first guess at the structure, which DFT may not use (84 atoms): 17 s on 4 vCPUs (AMD EPYC).", "VASP, vdW-DF2 single point (84 atoms, 2×2×2 k-mesh, spin-polarised, light settings): 4.5 h on 32 vCPUs (AMD EPYC).", "The learned potential PET-OMat, finite-difference Hessian to precondition DFT's relaxation (84 atoms): 22 s on 4 vCPUs (AMD EPYC).", "VASP, vdW-DF2 relaxation, unfinished (84 atoms, 3×3×3 k-mesh): 10 h on 32 vCPUs (AMD EPYC).", "VASP, vdW-DF2 single point, unfinished (84 atoms, 2×2×2 k-mesh, spin-polarised, light settings): 10 h on 32 vCPUs (AMD EPYC).", "Together these used 784 vCPU-hours."]}}